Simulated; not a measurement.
{"formula": "NiPtS4", "space_group": "P2/m", "property": "lattice thermal conductivity", "of": {"temperature_K": 300}, "method": {"name": "the phonons' Boltzmann equation with three-phonon, four-phonon and isotope scattering but none by electrons, and wave-like tunnelling between branches, on forces from r²SCAN+rVV10", "program": "The DFT code, phono3py 4.13 and FourPhonon 1.3, with our own scripts for the force constants", "known_error": "In our test of r²SCAN+rVV10 near 300 K on 14 crystals of layers or chains, and none of molecules, it was typically a factor of 1.4 from the measured value, and mostly too high. None of those was a metal or a magnet, or held hydrogen."}, "notes": ["Ni and Pt are ordered here on sites with like surroundings, over which a real sample may mix them at random. The conductivity is the ordered model's. Scattering by disorder is left out, so the disordered alloy's may be several times lower, above all where it mixes unlike masses.", "The conductivity is a mean over directions, for the perfect lattice as it is at 0 K, whether or not that survives to this temperature.", "The force constants were fitted to the forces in 244 randomly displaced supercells, without the long-range forces of Born charges, which need a gap.", "Across weak bonds the value is the least sure: in three layered crystals, other random supercells moved it by 11 to 24%, and the ratio of the best direction to the worst by up to 37%.", "The strongest bonds set the cubic forces' share, which says little of a loosely held atom.", "The carriers' medians are weighted by the heat that each mode carries, and that of the free path needn't be the product of the other two. These medians follow whichever modes still carry the heat, so more scattering can raise them.", "The carriers' speed along a direction is only its part that way, and the figures that name no direction are of the mean.", "Branches are counted from the lowest at each wavevector.", "The phonons' mesh has 2,057 wavevectors, and a listed mode's share of the heat is that of all its equivalent wavevectors together. The modes nearest Γ also stand for the longer waves that the mesh misses, so their shares, and those of the lowest frequencies, depend on the mesh.", "The grains' walls are taken to scatter every phonon. The values by axis within one grain include tunnelling.", "An element's sites are numbered in the order in which the structure lists them.", "The heat capacity and the diffusivity too are the vibrations' alone.", "The supercells' electrons are smeared by 0.2 eV, which weakens any anomaly that comes from the Fermi surface.", "Wavevectors q are in the reciprocal axes of the conventional cell.", "The values leave out spin–orbit coupling."], "caution": "The crystal's structure or ground state is in some doubt; see the notes after the results.", "structure": {"cell": {"a": 5.929, "b": 3.426, "c": 5.8, "beta": 108.96}, "sites": [["Ni", "1a", 0, 0, 0], ["Pt", "1e", 0.5, 0.5, 0], ["S", "2m", 0.2484, 0, 0.7742], ["S", "2n", 0.2226, 0.5, 0.2168]], "relaxed_in": "r²SCAN+rVV10", "starting_structure": "a calculated one from the Alexandria database"}, "values": {"conductivity_W_per_m_K": 56, "conductivity_by_axis_W_per_m_K": {"a": 66, "b": 99, "c": 9.1}, "principal_conductivities_W_per_m_K": [2.5, 66, 99], "isotopically_pure_conductivity_W_per_m_K": 58, "conductivity_in_100_nm_grains_W_per_m_K": 21, "conductivity_by_axis_within_one_100_nm_grain_W_per_m_K": {"a": 24, "b": 37, "c": 3.5}, "frequency_below_which_heat_is_carried_in_100_nm_grains_cm-1": {"50%": 98, "90%": 186}, "percent_of_heat_by_the_lowest_three_branches_in_100_nm_grains": 67, "lattice_thermal_diffusivity_mm2_per_s": 29, "isochoric_heat_capacity_MJ_per_m3_K": 1.95, "heat_carriers": {"median_free_path_nm": 170, "median_speed_km_per_s": 3.2, "median_lifetime_ps": 46, "percent_of_heat_capacity_that_carries_half_the_heat": 3.0}, "heat_carriers_along_the_best_direction": {"median_speed_km_per_s": 2.9, "median_lifetime_ps": 44, "percent_of_heat_capacity_that_carries_half_the_heat": 2.4}, "heat_carriers_along_the_worst_direction": {"median_speed_km_per_s": 1.1, "median_lifetime_ps": 67, "percent_of_heat_capacity_that_carries_half_the_heat": 0.27}, "frequency_below_which_heat_is_carried_cm-1": {"50%": 78, "90%": 146}, "percent_of_heat_by_frequency_cm-1": {"0 to 20": 4, "20 to 40": 16, "40 to 60": 15, "60 to 80": 17, "80 to 100": 17, "100 to 120": 11, "120 to 140": 8, "140 to 160": 4, "160 to 180": 2, "180 to 200": 2, "over 200": 4}, "percent_of_heat_by_branch": {"1": 14, "2": 28, "3": 38, "4": 9, "5": 7, "6": 2, "7 to 18": 2}, "modes_that_carry_the_most_heat": [{"branch": 3, "at": "q = (0, 1/17, 1/11)", "equivalent_wavevectors": 4, "frequency_cm-1": 32, "speed_km_per_s": 5.1, "lifetime_ps": 270, "percent_of_heat": 1.7}, {"branch": 3, "at": "q = (0, 1/17, 0)", "equivalent_wavevectors": 2, "frequency_cm-1": 31, "speed_km_per_s": 5.3, "lifetime_ps": 360, "percent_of_heat": 1.6}, {"branch": 3, "at": "q = (1/11, 0, 0)", "equivalent_wavevectors": 2, "frequency_cm-1": 29, "speed_km_per_s": 5.5, "lifetime_ps": 360, "percent_of_heat": 1.5}, {"branch": 3, "at": "q = (1/11, 0, −1/11)", "equivalent_wavevectors": 2, "frequency_cm-1": 29, "speed_km_per_s": 5.5, "lifetime_ps": 320, "percent_of_heat": 1.3}, {"branch": 3, "at": "q = (1/11, 1/17, 0)", "equivalent_wavevectors": 4, "frequency_cm-1": 42, "speed_km_per_s": 5.4, "lifetime_ps": 170, "percent_of_heat": 1.2}, {"branch": 3, "at": "q = (1/11, 1/17, −1/11)", "equivalent_wavevectors": 4, "frequency_cm-1": 43, "speed_km_per_s": 5.4, "lifetime_ps": 170, "percent_of_heat": 1.2}, {"branch": 3, "at": "q = (1/11, 1/17, 1/11)", "equivalent_wavevectors": 4, "frequency_cm-1": 43, "speed_km_per_s": 5.2, "lifetime_ps": 150, "percent_of_heat": 0.8}, {"branch": 2, "at": "q = (0, 1/17, 1/11)", "equivalent_wavevectors": 4, "frequency_cm-1": 20, "speed_km_per_s": 3.2, "lifetime_ps": 310, "percent_of_heat": 0.8}], "heat_capacity_weighted_anharmonic_linewidth_percent_of_frequency": 0.27, "cubic_forces_at_classical_thermal_displacements_percent_of_harmonic": 14, "four_phonon_percent_of_heat_carrying_phonons_scattering": 5, "tunnelling_percent_of_conductivity": 0}, "ground_state": {"method": "r²SCAN+rVV10", "program": "dft", "energy_above_hull_meV_per_atom": 84, "magnetic_order": "none"}, "notes_on_the_results": {"notes": ["The direction of the lowest principal value lies along the normal to a and b.", "In r²SCAN+rVV10 the crystal has no gap, or one of under 0.1 eV. Heat that electrons carry, which is most of a good metal's, is left out, and so is their scattering of phonons. In our test, InAs, InSb and black phosphorus, whose calculated gaps are under 0.1 eV, came within 13% of their measured conductivities. Cu, TiC and θ-TaN came within 15% of the lattice's part in published calculations that have that scattering, but W was 4 times as high. Al was about 2 to 3.5 times as high as published even without it. TiN, HfN, TaC and NbC, which were checked for their high values, were 4 to 9 times as high as published lattice parts.", "The conductivity would be 7% higher without four-phonon scattering, and 17% lower in the relaxation-time approximation.", "Our own correction for the longest sound waves, which phono3py's mesh samples poorly, gives 6% of the conductivity.", "By the fitted force constants, the lowest optical mode at Γ is 128 cm⁻¹, with 38% of its kinetic energy on S (29% on S2), 33% on Ni and 30% on Pt; and the lowest mode of the waves that double the cell, at q = (0, 0, 1/2), is 20 cm⁻¹, moving the atoms mostly along a, with 51% of its kinetic energy on Pt, 33% on S (17% on S2 and 16% on S1) and 15% on Ni. Under 40 cm⁻¹ the fit can be off by tens of cm⁻¹, and can hide a weak instability. A mode can be low because its atoms are heavy, so these shares needn't show which atom is held most loosely.", "A separate calculation of its harmonic spectrum, by frozen waves, found no imaginary mode at its own wavevectors.", "The remaining notes are on the crystal's structure and ground state.", "The ground state's bands, in r²SCAN+rVV10, touch or overlap only slightly, and that functional can close a real gap."]}, "run_times": {"this_property": ["Drawing of randomly displaced supercells: 1 s on 4 vCPUs (AMD EPYC).", "r²SCAN+rVV10 single point, 248 runs: from 5 s (18 atoms, 4×4×4 k-mesh) to 30 s (30 atoms, 36 k-points) on 16 vCPUs, summing to 48 min.", "phono3py and FourPhonon, phonon Boltzmann transport with three-phonon scattering and randomly sampled four-phonon processes, after a fit of force constants to given forces (6 atoms, 2,057 three-phonon q-points): 8.3 min on 16 vCPUs (Intel Xeon).", "Together these used 15 vCPU-hours."]}}